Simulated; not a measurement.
{"formula": "ZnIn2S4", "space_group": "Fd-3m", "property": "point defect", "of": {"defect": "interstitial In"}, "method": {"name": "HSE06 supercell at one k-point, with the atoms held where r²SCAN left them after a search in PBEsol, and corrected for its size", "program": "VASP 6.6.1, with our DFT code for the band gap and the permittivities, and pydefect 0.10.1 for the correction"}, "notes": ["Each charge's spin was chosen at a k-point that splits degenerate levels, and in PBEsol unless another came close there, so a higher one may be the true one. Only its likeliest places were calculated, so a lower one may have been missed. Only the nearest neighbours are listed, so longer bonds may be left out.", "The remaining notes are on the crystal's structure and ground state.", "The gap in r²SCAN is typically 20 to 30% too narrow, by our tests."], "caution": "Some of these results are doubtful; see the notes after them.", "structure": {"origin_choice": 2, "cell": {"a": 10.641}, "sites": [["Zn", "8a", 0.125, 0.125, 0.125], ["In", "16d", 0.5, 0.5, 0.5], ["S", "32e", 0.254, 0.254, 0.254]], "relaxed_in": "r²SCAN", "starting_structure": "a calculated one from the Materials Project"}, "values": {"host_band_gap_eV": 2.36, "stable_charges": [3, 2, 1, 0], "transition_levels": [{"charges": "+3/+2", "above_valence_band_eV": 1.44, "below_conduction_band_eV": 0.92}, {"charges": "+2/+1", "above_valence_band_eV": 1.57, "below_conduction_band_eV": 0.8}, {"charges": "+1/0", "above_valence_band_eV": 2.35, "below_conduction_band_eV": 0.01, "kind": "shallow donor"}]}, "ground_state": {"method": "r²SCAN", "program": "our DFT code", "energy_above_hull_meV_per_atom": 0, "magnetic_order": "none"}, "notes_on_the_results": {"notes": ["Charges from +3 to −1 were calculated, in a supercell of 56 atoms whose images lie 10.6 Å apart. There, at one mean-value k-point, away from Γ, VASP relaxed 14 defect structures with PBEsol, and then, with r²SCAN, the best at each charge that the defect held. A relaxation stops, often at its first step in the second functional, once it is predicted to gain under 4 meV more in the first or 8 meV in the second, and that gain is counted. One that runs out of steps may have up to 50 meV left. The size correction (after Kumagai and Oba) uses a static permittivity of 13.0.", "VASP then ran HSE06 on five of the defect's structures and on the perfect cell, with the atoms held. Those are the states that were stable in r²SCAN or might become so, and the hybrid hasn't tested any other charge. The valence-band top is the perfect cell's highest level, moved by r²SCAN's step from its k-point to the true top, and the gap of 2.4 eV is HSE06's by our DFT code.", "As the Fermi level rises through the gap, the defect's charge goes from +3 to +2, then +1, then 0. (+3/+2) lies 1.44 eV above the valence-band top and 0.92 eV below the conduction-band bottom. (+2/+1) lies 1.57 eV above the valence-band top and 0.80 eV below the conduction-band bottom. (+1/0) is shallow: no deeper state of its electron was found, and a hydrogen-like model with a calculated band mass of 0.16 free-electron masses binds it by roughly 0.013 eV. No negative state was found to be stable in the gap (though the crossing (+1/−1) lies only 0.01 eV inside the conduction band).", "Counting from the valence-band top, the study from r²SCAN's energies, in the same gap, has (+3/+2) at 1.40 eV; (+2/+1) at 1.55 eV; (+1/−1) at 2.27 eV.", "At a charge of +3, it has 6 S at 2.48 to 2.83 Å and 1 Zn at 2.91 Å, and one Zn atom has moved 1.5 Å away from it. At a charge of +2, with one unpaired electron and 35% of the atoms' spin on one In, it has 6 S at 2.52 to 2.91 Å and 1 Zn at 2.90 Å, and one Zn atom has moved 1.5 Å away from it. At a charge of +1, it has 6 S at 2.58 to 2.96 Å and 2 Zn at 2.87 to 3.02 Å, and one Zn atom has moved 1.5 Å away from it.", "A shallow level's depth isn't the hybrid's own, since the model takes its mass and permittivity from the study in r²SCAN. The charge +2 is stable by only 0.07 eV, which is within this method's error, so it may not be stable at all."], "on_the_method": {"known_error": "This sort of defect wasn't checked systematically, but donors' levels deeper than 0.1 eV were 0.3 eV from measured ones on average, and anion vacancies' 0.5 eV."}}, "run_times": {"this_property": ["Our DFT code, r²SCAN single point (14 atoms, 3×3×3 k-mesh): 7 s on 4 vCPUs (Intel Xeon).", "Our DFT code, HSE06 single point with band energies (14 atoms, 3×3×3 k-mesh, bands at 1 k-point): 37 s on 16 vCPUs (Intel Xeon).", "Our DFT code, r²SCAN single point with band energies (14 atoms, 4×4×4 k-mesh, bands at 4 k-points): 8 s on 4 vCPUs (Intel Xeon).", "Our DFT code, r²SCAN DFPT Γ-point phonons, permittivity and Born charges with their ground state (14 atoms, 4×4×4 k-mesh, further k-points of its own for the field's response): 37 s on 16 vCPUs (AMD EPYC).", "pydefect, finite-size charge corrections, 19 runs: 2 to 3 s each on 4 vCPUs, summing to 52 s.", "Its runs, timed or not, include those on the perfect crystal, and the semilocal search for the defect's structures."]}}